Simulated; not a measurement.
{"formula": "KLiYF5", "space_group": "P2_1/c", "property": "point defect", "of": {"defect": "Y on Li's site"}, "method": {"name": "DD-RSH-CAM supercell at one k-point, with the atoms held where r²SCAN left them after a search in PBEsol, and corrected for its size", "program": "VASP 6.6.1, with our DFT code for the band gap and the permittivities, and pydefect 0.10.1 for the correction"}, "notes": ["Charges from +2 to −4 were calculated, in a supercell of 96 atoms whose images lie 10.6 Å apart. There, at one mean-value k-point, away from Γ, VASP relaxed 29 defect structures with PBEsol, and then, with r²SCAN, the best at each charge that the defect held. A relaxation stops, often at its first step in the second functional, once it is predicted to gain under 4 meV more in the first or 8 meV in the second, and that gain is counted. One that runs out of steps may have up to 50 meV left. The size correction (after Kumagai and Oba) uses a static permittivity of 6.5 to 6.7 by axis.", "This Y has its usual valence at a charge of +2, so at −3 and −4 the last electrons may be trapped on the host's atoms beside it. Only the nearest neighbours are listed, so longer bonds may be left out.", "The remaining notes are on the crystal's structure and ground state.", "The gap of a halide in r²SCAN is typically 25 to 35% too narrow, by our tests."], "caution": "Some of these results are doubtful; see the notes after them.", "values": {"host_band_gap_eV": 13.69, "stable_charges": null, "transition_levels": [{"charges": "+2/+1", "above_valence_band_eV": 10.49, "below_conduction_band_eV": 3.2}, {"charges": "+1/0", "above_valence_band_eV": 10.77, "below_conduction_band_eV": 2.91}, {"charges": "0/-1", "above_valence_band_eV": 12.03, "below_conduction_band_eV": 1.65}, {"charges": "-1/-3", "above_valence_band_eV": null, "below_conduction_band_eV": null}, {"charges": "-3/-4", "above_valence_band_eV": null, "below_conduction_band_eV": null}]}, "structure": {"cell": {"a": 6.447, "b": 11.697, "c": 6.269, "beta": 113.58}, "sites": [["K", "4e", 0.0551, 0.1508, 0.0408], ["Li", "4e", 0.4394, 0.745, 0.5391], ["Y", "4e", 0.3176, 0.5026, 0.18], ["F", "4e", 0.044, 0.5095, 0.8249], ["F", "4e", 0.276, 0.6966, 0.2218], ["F", "4e", 0.2908, 0.175, 0.7834], ["F", "4e", 0.3345, 0.5331, 0.549], ["F", "4e", 0.4619, 0.1058, 0.4627]], "relaxed_in": "r²SCAN", "starting_structure": "a measured one from the Crystallography Open Database"}, "ground_state": {"method": "r²SCAN", "program": "our DFT code", "energy_above_hull_meV_per_atom": 0, "magnetic_order": "none"}, "notes_on_the_results": {"notes": ["VASP then ran DD-RSH-CAM on seven of the defect's structures and on the perfect cell, with the atoms held. Those are the states that were stable in r²SCAN or might become so, and the hybrid hasn't tested any other charge. The valence-band top is the perfect cell's highest level, moved by r²SCAN's step from its k-point to the true top, and the gap of 13.7 eV is DD-RSH-CAM's by our DFT code. DD-RSH-CAM's share of exact exchange falls from 100% at short range to 47% at long range, which is the inverse of the crystal's electronic permittivity, and is half way between at 0.3 Å.", "The study in r²SCAN has these doubts. At a charge of −3, but for the move of the conduction-band bottom to HSE06's, electrons are bound hardly more deeply than in the perfect crystal, if at all, and may lie on the host. So that charge isn't counted. The closed shell at a charge of −2 came out unstable beside a stable open one, from whose structure it wasn't started. So a lower form or spin of it may have been missed, and its energy and levels aren't settled. Whether a charge more negative than −2 is stable isn't known, since that turns on an energy that this method can't give. The hybrid ran only on its structures, so a level beside a charge of −2 and −3 isn't settled here either.", "As the Fermi level rises through the gap, the defect's charge seems to go from +2 to +1, then 0, then −1, then −3, then −4. (+2/+1) lies 10.49 eV above the valence-band top and 3.20 eV below the conduction-band bottom. (+1/0) lies 10.77 eV above the valence-band top and 2.91 eV below the conduction-band bottom. (0/−1) lies 12.03 eV above the valence-band top and 1.65 eV below the conduction-band bottom. (−1/−3) isn't settled, and came out 12.45 eV above the valence-band top and 1.23 eV below the conduction-band bottom. It takes more than one electron at once (negative U), and there the charge −2 lies 0.33 eV higher. (−3/−4) isn't settled, and came out 13.50 eV above the valence-band top and 0.18 eV below the conduction-band bottom.", "Counting from the valence-band top, the study from r²SCAN's energies, in HSE06's gap of 9.6 eV, has (+2/+1) at 7.22 eV; (+1/0) at 7.95 eV; (0/−1) at 8.76 eV; (−1/−3) at 9.25 eV. That puts (+2/+1) 2.34 eV, (+1/0) 1.61 eV, (0/−1) 0.80 eV and (−1/−3) 0.32 eV below HSE06's conduction-band bottom. Not all of that study's levels are settled.", "At a charge of +2, it has 6 F at 2.13 to 2.27 Å, where Li had 4 F at 1.84 to 1.96 Å, and lies 0.3 Å off the site, and one F atom has moved 0.8 Å towards the defect's site. At a charge of +1, with one unpaired electron and 84% of the atoms' spin on two Y, it has 6 F at 2.17 to 2.34 Å, where Li had 4 F at 1.84 to 1.96 Å, and lies 0.4 Å off the site. At a charge of 0, it has 5 F at 2.13 to 2.26 Å, where Li had 4 F at 1.84 to 1.96 Å, and lies 0.3 Å off the site, and one F atom has moved 1.8 Å off its site. At a charge of −1, with one unpaired electron and 68% of the atoms' spin on two Y, it has 5 F at 2.15 to 2.36 Å, where Li had 4 F at 1.84 to 1.96 Å, and one F atom has moved 1.8 Å off its site. At a charge of −3, with one unpaired electron and 70% of the atoms' spin on two Y, it has 4 F at 2.21 to 2.39 Å, where Li had 4 F at 1.84 to 1.96 Å, and one F atom has moved 2.0 Å off its site.", "That near the conduction-band bottom, and at so high a charge, (−3/−4) may not lie in the gap at all, given the error of the correction for the cell's size.", "In the study in r²SCAN, the last electron at a charge of −1 is bound hardly more deeply, if at all, than one that traps itself in the perfect crystal, which gains 0.84 eV with its self-interaction avoided. So it may belong or pass to the host, and that charge may not be stable. In our tests on seven alkali halides, DD-RSH-CAM's gap was within 0.45 eV of the measured one in five, and 0.8 and 1.3 eV too wide in the two fluorides. So this gap may be too wide, and levels may lie nearer one edge or both than is given."], "on_the_method": {"known_error": "This sort of defect wasn't checked systematically, but donors' levels deeper than 0.1 eV were 0.4 eV from measured ones on average, and anion vacancies' 0.2 eV."}}, "run_times": {"this_property": ["Our DFT code, r²SCAN DFPT permittivity and Born charges with their ground state (32 atoms, 24 k-points, further k-points of its own for the field's response): 25 s on 16 vCPUs (AMD EPYC).", "Our DFT code, RPA@r²SCAN dielectric matrix at one q-point with its ground state (32 atoms, 3 k-points, 1,808 empty bands, 150 eV screening cutoff): 2.2 min on 16 vCPUs (Intel Xeon).", "Our DFT code, DD-RSH-CAM single point (32 atoms, 12 k-points): 1.9 min on 16 vCPUs (Intel Xeon).", "Our DFT code, DD-RSH-CAM's screened stand-in single point with band energies (32 atoms, 12 k-points, bands at 3 k-points): 2.2 min on 16 vCPUs (Intel Xeon).", "Our DFT code, r²SCAN single point (32 atoms, 24 k-points): 24 s on 4 vCPUs (Intel Xeon).", "Our DFT code, HSE06 single point with band energies (32 atoms, 12 k-points, bands at 3 k-points): 2.0 min on 16 vCPUs (Intel Xeon).", "Our DFT code, r²SCAN single point with band energies (32 atoms, 48 k-points, bands at 4 k-points): 14 s on 16 vCPUs (Intel Xeon).", "Our DFT code, r²SCAN DFPT Γ-point phonons, permittivity and Born charges with their ground state (32 atoms, 24 k-points, further k-points of its own for the field's response): 87 s on 16 vCPUs (AMD EPYC).", "pydefect, finite-size charge corrections, 39 runs: 2 to 4 s each on 4 vCPUs (AMD EPYC), summing to 98 s.", "Its runs, timed or not, include those on the perfect crystal, and the semilocal search for the defect's structures."]}}